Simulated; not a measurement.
{"property": "migration barrier of a dopant or an impurity", "host": "AlN", "host_structure": "wurtzite", "guest": "Ge", "defect": "interstitial Ge", "charge": 0, "unpaired_electrons": 0, "choice_of_charge": "A rough first look in r²SCAN tried the charges +4, +2 and 0. This one was taken as the lowest of those over part of the gap. It needn't be the stable one at a given Fermi level.", "definition": "The highest point of the lowest path that was found on which the guest can travel without end in at least one direction, counted from the defect's lowest form (a form is a relaxed local minimum), at a fixed charge and spin. As for diffusion in equilibrium, the path needn't pass through that form, though a guest that starts there has to get out of it first. The guest may take a host atom's site while that atom stays beside it (within 3.3 Å for the lowest form, unless the path has a lower one, and about 4.7 Å on the way, or 0.3 Å more in the larger cell). It leaves out the energy to form the defect, and any trapping at others.", "method": "Plane-wave PAW DFT in our DFT code, on the host's r²SCAN lattice, with the supercell fixed and all atoms free. Forms were relaxed from many starts and joined by climbing-image elastic bands, in r²SCAN at 420 eV, in 96 sites with one mean-value k-point. The search then went on from its low forms and hops in 300 sites with the Γ point. In all it took 151 relaxations and 140 bands in r²SCAN. r²SCAN's barrier is from single points on the deciding structures, at 520 eV with one mean-value k-point. HSE06's adds to each of those the change from r²SCAN to HSE06 in the 96-site cell, where both relaxed the forms and the bands. HSE06 had no search of its own. The barrier has no spin polarisation. Single points at 420 eV, with the searches' k-points, then tested the lowest form and the highest saddle against r²SCAN's triplet and, if that lay under 2.5 eV above, against a start with opposite spins. Warnings about magnetism can come from those. There is no zero-point, thermal, spin–orbit or added dispersion term.", "known_errors": "Against measured barriers of interstitials, r²SCAN missed 13 in covalent semiconductors, mostly silicon, by 0.11 eV on average (at worst 0.75 too low); 5 of H, Li and He in TiO₂, SnO₂ and In₂O₃ by 0.42 eV on average (at worst 1.15 too low); and 10 loosely measured ones, most in nitrides, by 0.43 eV on average (at worst 1.15 too low). HSE06 did about as well. None was of a halogen or in HfO₂, ZrO₂ or Al₂O₃, and a measured barrier can include trapping or be along a harder direction. The search can miss a lower form or path. A second one, with other random starts and twice the effort, moved 3 of 97 barriers by over 0.1 eV. VASP, on the same structures, came within 0.02 eV of 18 r²SCAN barriers of closed-shell defects in hosts with a gap, on average, and 0.11 at worst.", "migration_barrier_eV": {"r2SCAN": 1.1, "HSE06": 1.13}, "r2SCAN_barrier_is_for_travel": "within the (0 0 1) plane", "directions": {"about": "These are r²SCAN's as relaxed, and those by extent count from form A. Directions and planes are in the conventional cell, and stand for their equivalents, which together may span more dimensions than one path does. All but the lowest had a lighter search, and so are upper bounds.", "r2SCAN_barriers_by_extent_of_travel_eV": {"within the (0 0 1) plane": 1.1, "in all three dimensions": 1.53}, "if_it_never_rests_on_a_host_site": {"r2SCAN_barrier_eV": 1.28, "from_a_form_whose_r2SCAN_energy_is_eV": 0.12, "which_is": "Ge between the sites. Nearest to the guest are 1 N at 1.87 Å and 1 Al at 2.15 Å."}}, "path": {"about": "Structures and energies here are r²SCAN's as relaxed, before the final single points, and energies count from form A. A letter stands for all of a form's copies by symmetry, and a hop may be taken either way. Up to five of the lowest forms are listed, with those on the path. Other atoms than those named may lie well off their sites.", "forms": {"A": {"r2SCAN_energy_eV": 0.0, "is": "Ge 0.6 Å from a site of N, with a displaced N atom 1.8 Å from it. Nearest to the guest are 1 N at 1.78 Å."}, "B": {"r2SCAN_energy_eV": 0.12, "is": "Ge between the sites. Nearest to the guest are 1 N at 1.87 Å and 1 Al at 2.15 Å."}, "C": {"r2SCAN_energy_eV": 0.61, "is": "Ge between the sites. Nearest to the guest are 1 N at 1.87 Å, 1 N at 2.14 Å and 2 Al at 2.21 to 2.32 Å."}, "D": {"r2SCAN_energy_eV": 0.62, "is": "Ge 0.5 Å from a site of N, with a displaced N atom 1.8 Å from it. Nearest to the guest are 1 N at 1.76 Å."}, "E": {"r2SCAN_energy_eV": 1.03, "is": "Ge 0.4 Å from a site of N, with a displaced N atom 1.8 Å from it. Nearest to the guest are 1 N at 1.75 Å."}}, "hops": [{"hop": 1, "between": ["C", "A"], "largest_moves": "N by 1.4 Å and Ge by 1.1 Å", "r2SCAN_energies_along_it_eV": [0.61, 0.89, 0.79, 0.63, 0.63, 0.32, 0.0]}, {"hop": 2, "between": ["C", "C"], "largest_moves": "Ge by 1.0 Å, N by 0.9 Å and N by 0.9 Å", "r2SCAN_energies_along_it_eV": [0.61, 0.88, 1.1, 0.88, 0.61], "is_the_highest": true}], "a_sequence_of_hops_that_repeats": [1, 2, 1], "at_the_highest_saddle": "Nearest to the guest are 2 N at 1.93 Å and 3 Al at 2.30 to 2.32 Å."}, "other_spins_with_energies_over_this_lowest_form": [{"unpaired_electrons": 2, "lowest_form_eV": {"r2SCAN": 0.14, "HSE06": 0.24}, "top_of_its_path_eV": {"r2SCAN": 1.66, "HSE06": 1.75}}], "r2SCAN_as_relaxed_by_sites_in_the_supercell_eV": {"96": 1.35, "300": 1.1, "96, for the larger cell's form and saddle": 1.39}, "structures": {"about": "The cells are the host's r²SCAN ones. The atoms are those within 4.5 Å of the guest, in Å from it, as r²SCAN relaxed them. The saddle needn't lie beside the lowest form.", "space_group": "P6_3mc (186)", "conventional_cell_ang": [[3.107, 0.0, 0.0], [-1.553, 2.69, 0.0], [0.0, 0.0, 4.978]], "supercell_ang": [[0.0, 0.0, 14.935], [15.533, 0.0, 0.0], [-7.767, 13.452, 0.0]], "lowest_form": ["Ge 0.00 0.00 0.00", "N 0.00 1.04 1.44", "Al 0.01 -1.91 1.15", "Al 0.00 0.40 -2.22", "Al -1.74 1.49 1.26", "Al 1.75 1.49 1.27", "N 0.00 -1.54 -2.23", "N -1.62 -2.50 0.41", "N 1.63 -2.50 0.41", "N 1.64 1.31 -2.24", "N -1.65 1.31 -2.25", "N -3.05 0.37 0.44", "N 3.05 0.37 0.44", "Al -1.54 -2.37 -1.50", "Al 1.55 -2.37 -1.50", "Al 0.00 0.43 3.30", "N 0.00 -1.51 2.97", "Al -3.08 0.37 -1.49", "Al 3.08 0.36 -1.49", "N -1.61 3.13 0.40", "N 1.62 3.13 0.40", "Al -3.08 -1.46 1.03", "Al 3.09 -1.46 1.03", "Al -1.57 3.04 -1.49", "Al 1.57 3.04 -1.49", "N -1.74 1.34 3.14", "N 1.75 1.34 3.14", "N -3.09 -1.44 -2.07", "N 3.09 -1.44 -2.07", "Al 0.00 3.90 1.03", "Al 0.00 -1.54 -4.09", "N 0.00 3.93 -2.08", "N 0.00 0.36 -4.48"], "highest_saddle": ["Ge 0.00 0.00 0.00", "N -1.80 0.68 0.13", "N -0.31 -1.90 0.13", "Al -1.80 -1.04 0.99", "Al 2.01 -0.51 1.04", "Al 0.56 1.99 1.04", "N 2.11 1.22 0.26", "Al -1.45 0.91 -1.76", "Al 0.07 -1.71 -1.76", "Al 1.67 0.96 -1.64", "N -1.51 -0.87 -2.37", "N 0.12 1.92 -2.29", "N 1.72 -0.85 -2.29", "N -1.46 -0.85 2.81", "N 1.76 -0.77 2.85", "N 0.22 1.91 2.85", "Al -3.02 1.84 0.85", "Al 0.09 -3.54 0.85", "N 0.19 3.65 0.29", "N 3.26 -1.66 0.29", "N -3.21 -1.85 0.24", "Al -1.39 0.98 3.33", "Al 0.16 -1.69 3.33", "Al -3.01 -1.74 -1.66", "Al 0.15 3.66 -1.64", "Al 3.24 -1.70 -1.64", "Al 1.78 1.03 3.45", "Al 3.53 2.04 0.91", "N -2.99 1.88 -2.27", "N 0.14 -3.53 -2.27", "N 3.26 1.88 -2.25", "N -2.94 1.87 2.75", "N 0.15 -3.48 2.75"]}, "warnings_in_any_run_including_those_set_aside": {"cutoff_below_recommended": "The cutoff of 420 eV is below the recommended 500 eV.", "neb_end_point": "The first end point is at least 0.005 eV higher than another geometry on the same side of the energy maximum, so the barrier from this end point is underestimated.", "changed_spin": "The magnetic moment of an atom or the cell changed by 0.1 Bohr magnetons between two SCF runs.", "lost_moment": "An atom or the cell lost its initial magnetic moment.", "neb_electronic_states": "The barrier may be based on energies from two different electronic states."}, "run_times": ["a first look at one charge, with several r²SCAN relaxations side by side, in our DFT code (97 atoms): 152 s on 16 vCPUs (AMD EPYC).", "a stretch of the search, which is many r²SCAN relaxations and elastic bands, in our DFT code, 5 runs (97 to 301 atoms): 3,254 to 7,296 s each on 16 vCPUs (AMD EPYC).", "r²SCAN single point, in our DFT code, 6 runs (97 atoms): 10 to 16 s each on 16 vCPUs (AMD EPYC).", "r²SCAN single point, at the higher cutoff and on the finer mesh, in our DFT code, 7 runs (301 atoms): 46 to 102 s each on 16 vCPUs (AMD EPYC).", "relaxations in r²SCAN and then in HSE06, in our DFT code, 3 runs (97 atoms): 75 to 144 s each on 16 vCPUs (AMD EPYC).", "elastic bands in r²SCAN and then in HSE06, with their ends' relaxations, in our DFT code, 4 runs (97 atoms): 201 to 756 s each on 16 vCPUs (AMD EPYC).", "HSE06 single point, in our DFT code, 2 runs (97 atoms): 35 to 83 s each on 16 vCPUs (AMD EPYC).", "r²SCAN single points that test a closed shell against spin-polarised states, in our DFT code (301 atoms): 191 s on 16 vCPUs (AMD EPYC).", "r²SCAN and HSE06 single points that test a closed shell against spin-polarised states, in our DFT code, 2 runs (97 atoms): 213 to 244 s each on 16 vCPUs (AMD EPYC)."]}